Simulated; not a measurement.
{"formula": "SrOs2O8", "space_group": "C2/m", "property": "magnetic ground state among collinear orders", "method": {"name": "r²SCAN+rVV10", "program": "dft", "known_error": "On oxides and halides that come out as metals without a U in our tests, it told rightly whether a magnet has a net moment or is an antiferromagnet in 25 of 44, and gave moments to 32 of 38 that have no magnetic order. Its competing phases and elements may have used any of our builds. Put on one zero, their energies agreed within 0.13 meV per atom in nine of ten, but about one magnetic run in fifty ended in another state."}, "notes": ["The moments are spins alone, and a site's is that within a sphere whose radius is about 0.4 of its atom's shortest bond. That holds only a third to three quarters of a 4d or 5d ion's spin.", "A label such as O2 counts that element's sites, in the structure's order.", "The values with spin–orbit coupling rest on a further run, with no atom moved and the spins started along c. All the others leave it out.", "The polarisation is averaged over about 0.1 eV.", "Without a U, r²SCAN+rVV10 can turn an insulating oxide or halide with moments into a metal.", "The magnetic orders were compared without spin–orbit coupling, which is strong on Os, and can change which is lowest.", "r²SCAN+rVV10 can give a metal moments that are too large, or that the real one lacks, and can choose the wrong order."], "caution": "Some of these results are doubtful; see the notes after them.", "structure": {"cell": {"a": 11.674, "b": 6.356, "c": 4.766, "beta": 93.56}, "sites": [["Sr", "2a", 0, 0, 0], ["Os", "4i", 0.3357, 0, 0.3756], ["O", "4i", 0.1918, 0, 0.2562], ["O", "4i", 0.3414, 0, 0.7388], ["O", "8j", 0.0941, 0.2728, 0.7246]], "relaxed_in": "r²SCAN+rVV10", "starting_structure": "a calculated one, made by putting other elements into a structure from the Materials Project or the Crystallography Open Database and relaxing it with the learned potential PET-OMat"}, "values": {"magnetic_order": "ferromagnetic", "kind_of_order_is_decided_in_this_method": true, "net_moment_μB_per_formula_unit": 2.0, "magnetisation_T": 0.13, "site_moments_μB": {"Os": 0.33, "O2": 0.11, "O3": 0.07, "O1": 0.07}, "spin_polarisation_at_fermi_level_percent": 100, "whole_band_gap_of_the_insulating_spin_eV": 3.43, "with_spin_orbit": {"sizes_of_spin_moments_μB": {"Os": 0.32}, "net_spin_moment_μB_per_formula_unit": 1.95}, "without_it_on_the_same_k_points": {"sizes_of_spin_moments_μB": {"Os": 0.33}, "net_spin_moment_μB_per_formula_unit": 2.0}, "list_of_orders": [{"order": "parallel spins", "energy_meV_per_magnetic_atom": 0}, {"order": "spins opposed in none of the Os–Os pairs at 3.94 Å, none at 3.98 Å and all at 4.77 Å", "energy_meV_per_magnetic_atom": 6.9}, {"order": "spins opposed in all of the Os–Os pairs at 3.94 Å, none at 3.98 Å and none at 4.77 Å", "energy_meV_per_magnetic_atom": 18.4}, {"order": "spins opposed in all of the Os–Os pairs at 3.94 Å, none at 3.98 Å and all at 4.77 Å", "energy_meV_per_magnetic_atom": 18.8}]}, "ground_state": {"method": "r²SCAN+rVV10", "program": "dft", "energy_above_hull_meV_per_atom": 89}, "notes_on_the_results": {"notes": ["By their coarse meshes of k-points, the list's energies can be several meV off.", "The crystal's relaxation began in space group P-3m1 with 11 atoms in the primitive cell, and didn't keep that symmetry.", "This is the lowest state found from 26 collinear starts. The list's distances and energies, per Os, are from rougher runs with fewer k-points, on one structure close to the final one. With the two compared states relaxed and with the full k-points, the best other state lies 7.5 meV per Os higher. The list leaves out further states, from +22 up.", "The starting structure's symmetry leaves electrons in a partly filled degenerate level, so strains that split it were tried too, and led to this state.", "It is a half-metal, with its gap in the minority spin."]}}